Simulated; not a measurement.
{"formula": "K2O", "space_group": "Fm-3m", "property": "relaxed structure and ground state", "method": {"name": "PBEsol", "program": "dft", "in_general": "The crystal is relaxed with density functional theory in a plane-wave PAW code, using PBEsol, a GGA functional, with spin. DFT starts from a learned potential's guess (PET-MAD or PET-OMat) where that lies near the starting structure, and from the starting structure too where the guess goes far. A few collinear magnetic orders are tried wherever a moment survives, and the relaxation keeps the starting symmetry unless such an order lowers it. All this is at 0 K, for perfectly ordered crystals, without zero-point energy, spin–orbit coupling, a Hubbard U or long-range dispersion forces."}, "structure": {"cell": {"a": 6.336}, "sites": [["K", "8c", 0.25, 0.25, 0.25], ["O", "4a", 0, 0, 0]], "relaxed_in": "PBEsol", "starting_structure": "a measured one from the Crystallography Open Database", "before_relaxation": {"space_group": "Fm-3m", "cell": {"a": 6.436}, "sites": [["K", "8c", 0.25, 0.25, 0.25], ["O", "4a", 0, 0, 0]]}}, "values": {"volume_Å3_per_atom": 21.2, "density_g_per_cm3": 2.46, "formation_energy_eV_per_atom": -1.064, "band_gap_eV": 1.87, "least_direct_gap_eV": 2.41, "magnetic_order": "none"}, "measured": ["Measured at an unlisted temperature: a = 6.436 Å (Zintl et al., Zeitschrift für Elektrochemie und angewandte physikalische Chemie 40, 588, 1934; COD 1010878). Cells that old were often given in kX units, and so may be 0.2% too short. The relaxed volume is 4.6% smaller."], "notes_on_the_results": {"notes": ["Relaxed K₂O: space group Fm-3m, 3 atoms in the primitive cell, 21.20 Å³ per atom, 2.46 g/cm³", "Neighbours: K has 4 O at 2.74 Å [KO₄ tetrahedron]. O has 8 K at 2.74 Å [OK₈ cube]. The shortest K–K distance is 3.17 Å.", "Formation energy: −1.064 eV per atom, from bcc K (space group Im-3m) and O₂ molecules.", "Magnetism: no moments survive from a start with parallel spins.", "Band gap (PBEsol): 1.87 eV, indirect, from X to Γ. The least direct gap is 2.41 eV, at Γ."]}, "run_times": {"this_calculation": ["PBEsol single point, 2 runs (3 atoms): 4 s (9×9×9 k-mesh) and 6 s (5×5×5 k-mesh, spin-polarised) on 4 vCPUs (AMD EPYC).", "PBEsol relaxation (3 atoms, 5×5×5 k-mesh, 4 steps): 7 s on 4 vCPUs (AMD EPYC).", "PBEsol single point with band energies, 3 runs (3 atoms, 5×5×5 k-mesh): from 4 s (bands at 48 k-points) to 4 s (bands at 15 k-points) on 4 vCPUs, summing to 12 s.", "Together these used 1.9 vCPU-minutes."]}}